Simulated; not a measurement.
{"formula": "Mg14CoVO16", "space_group": "Pmmm", "property": "phonon spectrum", "method": {"name": "harmonic phonons by finite displacements in r²SCAN+U", "program": "The DFT code for the forces and phonopy 4.13 for the interpolation, with our own scripts for the force constants and sums", "known_error": "In our tests of r²SCAN on magnetic insulators, mostly with a U, the highest optical frequency at Γ, without any longitudinal shift, was typically 1% from the measured one and at worst 35% (17 crystals), and the entropy, which lacks the spins' part, up to 22% too low (4)."}, "notes": ["The force constants are from frozen waves at 8 distinct wavevectors, on a superlattice that is at least 8 Å across.", "Its magnetic state has less symmetry than its space group, as has any distortion that comes with it, which can split modes, and where it makes two kinds of one named point, the softer is listed.", "The LO–TO splitting is from Born charges and ε∞ found by perturbation theory with PBEsol+U, on the crystal as relaxed in PBEsol+U, with a U of 3.32 eV on Co and 2.4 eV on V, so the longitudinal modes and the highest frequency are less sure than the rest.", "The optical frequencies at Γ are without the shift of the longitudinal modes.", "On a superlattice under 10 Å across the displacements may be off by 5% or more, since it has few of the long waves on which they rest.", "The sums over the modes are given whether or not the crystal survives to each temperature, and leave out anharmonicity, thermal expansion and the spins' part.", "But for a few atoms, the crystal's cell is nearly 16 copies of a smaller one.", "The smaller cell's bands and phonon branches are folded into this one's zone, so a gap may be direct, or a state or mode lie at Γ, only by that folding.", "An instability between the calculated wavevectors could be missed, as could a weak one to a uniform strain.", "The Debye temperature is that of a Debye spectrum with the same mean frequency, and can lie far from the usual one, which rests on the sound waves.", "The dispersion's lines are in the reciprocal axes of the conventional cell, and run from Γ up to the wave that doubles the primitive cell. A point with * is interpolated, which is least sure for the lowest branches, and can make a real mode imaginary. At ζ = 0 the longitudinal modes have their shift for that direction. On a superlattice under 10 Å across, a low mode with * can be off by half or more, as one was in our test of HfVGe. The moments make some equivalent directions unlike. Each line is only one of those, and its indices don't say which. Only the lowest and the highest modes are listed, and … stands for the rest.", "Wavevectors q are in the reciprocal axes of the conventional cell.", "The remaining notes are on the crystal's structure and ground state.", "In our tests on oxides, the gap in r²SCAN with a U missed measured ones by 0.5 eV on average, and was about as often too wide as too narrow.", "r²SCAN+U can choose the wrong magnetic order, or give one to a crystal that really has none."], "caution": "Some of these results are doubtful; see the notes after them.", "values": {"has_imaginary_modes": false, "highest_frequency_cm-1": 695, "optical_frequencies_at_gamma_cm-1": [178, 187, 188, 195, 212, 212, 212, 214, 234, 240, 262, 262, 264, 264, 270, 274, 287, 287, 287, 298, 313, 314, 316, 322, 324, 327, 331, 331, 337, 340, 341, 349, 353, 360, 363, 366, 371, 372, 372, 372, 374, 390, 395, 395, 395, 396, 400, 405, 409, 409, 411, 413, 414, 414, 415, 417, 417, 421, 426, 429, 433, 434, 437, 443, 443, 445, 446, 448, 453, 456, 465, 466, 476, 478, 488, 491, 491, 492, 494, 501, 502, 531, 535, 541, 545, 560, 574, 579, 600, 602, 610, 622, 635], "highest_longitudinal_frequency_at_gamma_cm-1": 691, "frequencies_at_zone_boundary_cm-1": {"q = (0, 0, 1/2)": [111, 112, 116, 116, 170, 171, 203, 209, 210, 219, 225, 225, 241, 251, 253, 254, 261, 265, 270, 284, 285, 299, 305, 305, 305, 311, 312, 312, 312, 313, 338, 343, 346, 352, 353, 356, 359, 360, 379, 384, 391, 391, 392, 392, 393, 395, 397, 398, 401, 401, 401, 401, 402, 404, 405, 413, 414, 419, 419, 420, 420, 422, 425, 434, 436, 437, 439, 443, 444, 448, 453, 458, 461, 464, 477, 477, 479, 480, 480, 513, 516, 520, 522, 526, 527, 528, 534, 542, 554, 561, 604, 607, 623, 631, 663, 670], "q = (0, 1/2, 0)": [112, 112, 116, 117, 160, 180, 194, 200, 215, 223, 237, 237, 238, 246, 251, 257, 258, 272, 272, 273, 288, 297, 300, 301, 301, 311, 311, 321, 322, 323, 324, 338, 341, 350, 356, 359, 362, 365, 376, 382, 385, 387, 392, 392, 392, 396, 397, 399, 400, 402, 402, 407, 407, 408, 409, 409, 412, 416, 418, 420, 423, 424, 430, 430, 432, 434, 439, 442, 446, 446, 454, 456, 460, 466, 474, 481, 482, 483, 484, 508, 510, 512, 518, 526, 529, 534, 536, 541, 546, 575, 587, 621, 622, 625, 669, 695], "q = (0, 1/2, 1/2)": [138, 140, 144, 148, 150, 159, 173, 173, 214, 225, 239, 243, 244, 257, 263, 268, 269, 275, 286, 286, 287, 289, 291, 291, 292, 296, 298, 300, 303, 303, 307, 308, 357, 359, 363, 367, 374, 378, 380, 383, 384, 391, 396, 396, 398, 398, 400, 400, 401, 403, 403, 405, 406, 408, 409, 411, 412, 414, 415, 420, 421, 425, 425, 425, 432, 437, 440, 440, 440, 442, 442, 448, 448, 451, 479, 487, 490, 492, 497, 504, 507, 519, 520, 525, 530, 532, 541, 548, 557, 562, 566, 574, 659, 667, 667, 675], "q = (1/2, 0, 0)": [179, 184, 212, 212, 217, 227, 234, 260, 261, 261, 262, 264, 264, 266, 269, 270, 270, 271, 272, 274, 277, 301, 303, 311, 312, 314, 314, 321, 322, 324, 331, 332, 334, 350, 352, 353, 353, 353, 353, 354, 358, 364, 364, 364, 365, 365, 368, 369, 372, 374, 388, 389, 394, 395, 402, 403, 406, 411, 415, 416, 424, 427, 429, 434, 439, 442, 444, 448, 448, 454, 456, 480, 481, 490, 494, 495, 499, 500, 506, 515, 520, 545, 551, 557, 564, 564, 573, 578, 578, 579, 584, 590, 600, 608, 613, 640], "q = (1/2, 1/2, 0)": [185, 193, 212, 221, 231, 233, 240, 242, 246, 251, 259, 264, 266, 266, 267, 268, 268, 279, 280, 281, 281, 283, 286, 287, 289, 292, 300, 303, 325, 338, 338, 348, 354, 355, 357, 358, 359, 359, 360, 361, 363, 364, 370, 377, 379, 382, 384, 385, 388, 393, 394, 395, 400, 401, 401, 401, 403, 404, 408, 418, 421, 421, 423, 427, 429, 434, 438, 443, 448, 454, 470, 470, 476, 480, 482, 486, 486, 493, 502, 507, 510, 510, 522, 550, 569, 570, 574, 583, 586, 587, 594, 597, 610, 620, 625, 646], "q = (1/2, 1/2, 1/2)": [186, 198, 213, 216, 223, 235, 236, 236, 237, 245, 247, 250, 251, 252, 253, 258, 270, 275, 278, 280, 284, 287, 289, 290, 305, 310, 311, 315, 323, 325, 327, 328, 372, 374, 376, 377, 378, 381, 381, 381, 382, 382, 383, 385, 386, 386, 387, 387, 387, 388, 388, 390, 390, 397, 397, 398, 406, 410, 411, 411, 412, 414, 415, 423, 429, 430, 431, 435, 444, 445, 458, 458, 459, 460, 466, 466, 480, 481, 498, 510, 533, 536, 538, 539, 542, 544, 555, 566, 592, 593, 621, 622, 623, 625, 629, 644], "q = (1/2, 0, 1/2)": [188, 197, 212, 212, 225, 228, 237, 251, 251, 252, 259, 263, 266, 266, 266, 268, 268, 274, 277, 279, 282, 284, 288, 288, 292, 296, 298, 298, 333, 336, 339, 344, 345, 353, 354, 356, 357, 358, 358, 359, 361, 361, 362, 377, 386, 387, 390, 391, 393, 393, 394, 395, 397, 398, 400, 404, 404, 407, 409, 410, 413, 420, 423, 423, 428, 441, 447, 457, 459, 461, 463, 470, 474, 476, 479, 480, 483, 484, 503, 505, 518, 523, 524, 537, 562, 564, 575, 579, 583, 586, 604, 612, 612, 616, 622, 639]}, "dispersion_cm-1": {"(ζ, 0, 0)": {"ζ = 0": [0, 0, 0, 178, 187, 188, 195, 212, 212, 212, 214, 234, 240, 262, 262, 264, 264, 270, "…", 602, 610, 621, 635, 682], "ζ = 1/4*": [113, 114, 168, 196, 201, 206, 221, 224, 227, 246, 248, 252, 253, 253, 264, "…", 603, 607, 618, 631, 668], "ζ = 1/2": [179, 184, 212, 212, 217, 227, 234, 260, 261, 261, 262, 264, 264, 266, 269, "…", 590, 600, 608, 613, 640]}, "(0, ζ, 0)": {"ζ = 0": [0, 0, 0, 179, 187, 188, 195, 212, 212, 212, 214, 234, 240, 262, 262, 264, 265, 270, "…", 600, 610, 621, 635, 691], "ζ = 1/4*": [59, 59, 88, 160, 162, 187, 193, 213, 222, 224, 227, 230, 238, 250, 260, "…", 613, 616, 624, 655, 693], "ζ = 1/2": [112, 112, 116, 117, 160, 180, 194, 200, 215, 223, 237, 237, 238, 246, 251, 257, "…", 621, 622, 625, 669, 695]}, "(0, 0, ζ)": {"ζ = 0": [0, 0, 0, 178, 187, 188, 195, 212, 212, 212, 214, 234, 241, 262, 262, 264, 264, 270, "…", 602, 610, 621, 635, 648], "ζ = 1/4*": [59, 59, 88, 158, 161, 193, 196, 210, 220, 224, 225, 229, 244, 249, 251, "…", 605, 613, 633, 650, 659], "ζ = 1/2": [111, 112, 116, 116, 170, 171, 203, 209, 210, 219, 225, 225, 241, 251, 253, "…", 607, 623, 631, 663, 670]}}, "density_of_states": {"bin_width_cm-1": 40, "percent_of_modes": [0, 0, 1, 1, 3, 5, 10, 10, 6, 15, 19, 9, 5, 6, 4, 3, 2, 0]}, "mean_frequency_cm-1": 390, "mean_frequency_by_element_cm-1": {"Mg": 346, "Co": 225, "V": 294, "O": 444}, "debye_temperature_of_the_mean_frequency_K": 747, "widest_gap_cm-1": 0, "zero_point_energy_meV_per_atom": 72.4, "vibrational_free_energy_meV_per_atom": {"50 K": 72, "100 K": 72, "200 K": 68, "298 K": 56, "600 K": -13, "1000 K": -160}, "vibrational_entropy_J_per_K_mol_atoms": {"50 K": 0.2, "100 K": 1.5, "200 K": 7.6, "298 K": 14.1, "600 K": 28.9, "1000 K": 41.1}, "isochoric_heat_capacity_J_per_K_mol_atoms": {"50 K": 0.6, "100 K": 4.4, "200 K": 13.7, "298 K": 18.6, "600 K": 23.1, "1000 K": 24.2}, "isochoric_specific_heat_at_298_K_J_per_g_K": 0.842, "mean_on_site_force_constant_N_per_m": {"Mg": 186, "Co": 201, "V": 295, "O": 196}, "rms_displacement_along_one_axis_at_298_K_Å": {"Mg": 0.064, "Co": 0.06, "V": 0.053, "O": 0.063}, "rms_displacement_along_one_axis_at_0_K_Å": {"Mg": 0.047, "Co": 0.038, "V": 0.036, "O": 0.051}, "rms_displacement_by_axis_at_298_K_Å": {"Mg": {"a": 0.064, "b": 0.063, "c": 0.064}, "Co": {"a": 0.059, "b": 0.061, "c": 0.059}, "V": {"a": 0.052, "b": 0.054, "c": 0.054}, "O": {"a": 0.063, "b": 0.063, "c": 0.063}}}, "structure": {"cell": {"a": 4.22, "b": 8.439, "c": 8.43}, "sites": [["Mg", "1a", 0, 0, 0], ["Mg", "1c", 0, 0, 0.5], ["Mg", "2o", 0.5, 0.2503, 0], ["Mg", "2p", 0.5, 0.2492, 0.5], ["Mg", "2s", 0.5, 0, 0.2498], ["Mg", "2t", 0.5, 0.5, 0.2487], ["Mg", "4u", 0, 0.2495, 0.2491], ["Co", "1e", 0, 0.5, 0], ["V", "1g", 0, 0.5, 0.5], ["O", "1b", 0.5, 0, 0], ["O", "1d", 0.5, 0, 0.5], ["O", "1f", 0.5, 0.5, 0], ["O", "1h", 0.5, 0.5, 0.5], ["O", "2m", 0, 0.2456, 0], ["O", "2n", 0, 0.2454, 0.5], ["O", "2q", 0, 0, 0.2499], ["O", "2r", 0, 0.5, 0.2478], ["O", "4v", 0.5, 0.2508, 0.25]], "relaxed_in": "r²SCAN+U (U = 2.3 eV on Co and 1 eV on V)", "starting_structure": "a calculated one from the Materials Project"}, "ground_state": {"method": "r²SCAN+U", "program": "dft", "energy_above_hull_meV_per_atom": 36, "magnetic_order": "antiferromagnetic"}, "notes_on_the_results": {"notes": ["The zone's boundary is listed only where a wave doubles the cell. The softest mode there has 43% of its kinetic energy on Mg, 30% on O and 26% on Co. Co moves furthest.", "The spectrum has no gap wider than 6 cm⁻¹.", "The forces are those of its calculated antiferromagnetic order at 0 K.", "Its d or f orbitals are ordered, and how its modes split depends on which of their states the search found.", "The remaining notes are on the crystal's structure and ground state.", "The lowest calculated mixture of competing phases rests on the fitted energy of Co, with which that metal's compounds are usually off by 0.1 eV for each of its atoms, and seldom by over 0.3. Alloys and other metal-rich compounds of Co are left out in r²SCAN+U, and one of them might lower the mixture."]}, "run_times": {"this_property": ["r²SCAN+U single point, 460 runs (spin-polarised): from 90 s (64 atoms, 48 k-points) to 19 min (128 atoms, 24 k-points) on 16 vCPUs, summing to 66 h.", "PBEsol+U single point, 2 runs (64 atoms, 16 k-points, spin-polarised): 26 to 52 s each on 16 vCPUs (Intel Xeon).", "PBEsol+U search for the lowest filling of the orbitals (64 atoms, 4 k-points, spin-polarised, light settings): 6.4 min on 16 vCPUs (Intel Xeon).", "PBEsol+U relaxation, 2 runs (64 atoms, spin-polarised): 49 s (16 k-points, 6 steps) and 83 s (90 k-points, 2 steps) on 16 vCPUs (Intel Xeon).", "PBEsol+U single point with band energies, 2 runs (64 atoms, 90 k-points, spin-polarised): 2.0 min (bands at 80 k-points) and 2.0 min (bands at 52 k-points) on 16 vCPUs (Intel Xeon).", "PBEsol+U DFPT permittivity and Born charges with their ground state (64 atoms, 36 k-points, further k-points of its own for the field's response, spin-polarised): 15 min on 16 vCPUs (Intel Xeon).", "phonopy, phonon spectrum and thermal properties from given force constants (32 atoms): 9 s on 4 vCPUs (AMD EPYC).", "phonopy, phonon density of states from given force constants (32 atoms): 4 s on 4 vCPUs (AMD EPYC).", "phonopy, phonon dispersion from given force constants (32 atoms): 1 s on 4 vCPUs (AMD EPYC).", "Together these used 1069 vCPU-hours."]}}